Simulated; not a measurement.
{"formula": "Y4IrCl5", "space_group": "C2/m", "property": "Mössbauer parameters", "of": {"nucleus": "193Ir"}, "method": {"name": "r²SCAN+rVV10", "program": "dft", "known_error": "These runs use the DFT code's usual PAW data, as the ground state did."}, "notes": ["The hyperfine field rests on the calculated magnetic order, leaves out its orbital and dipolar parts, which can be as large, and isn't given as a value. It has hardly been tested at this nucleus, and may be several times off.", "Spin–orbit coupling is left out, which can move the gradients at and beside Ir. In our tests it moved some heavy elements' by next to nothing, and Bi's in Bi₂Se₃ by over half.", "The gradients are those of the magnetic state, whose order, uneven filling of the orbitals or slight distortion can give a site a gradient or an asymmetry that the structure's symmetry forbids.", "The remaining notes are on the crystal's structure and ground state.", "Without a U, r²SCAN+rVV10 can turn an insulating oxide or halide with moments into a metal.", "r²SCAN+rVV10 can give a metal moments that are too large, or that the real one lacks, and can choose the wrong order."], "caution": "The crystal's structure or ground state is in some doubt; see the notes after the results.", "values": {"sites": {"Ir": {"isomer_shift_mm_per_s": 3.49, "quadrupole_splitting_mm_per_s": 4.84, "Vzz_1e21_V_per_m2": 31.2, "asymmetry": 0.17, "Vzz_axis": "along b", "contact_hyperfine_field_T": null}}}, "structure": {"cell": {"a": 17.751, "b": 3.892, "c": 8.165, "beta": 105.6}, "sites": [["Y", "4i", 0.1557, 0, 0.0921], ["Y", "4i", 0.4961, 0, 0.7695], ["Ir", "2a", 0, 0, 0], ["Cl", "2c", 0, 0, 0.5], ["Cl", "4i", 0.3245, 0, 0.1442], ["Cl", "4i", 0.3242, 0, 0.664]], "relaxed_in": "r²SCAN+rVV10", "starting_structure": "a calculated one from the Alexandria database"}, "ground_state": {"method": "r²SCAN+rVV10", "program": "dft", "energy_above_hull_meV_per_atom": 33, "magnetic_order": "ferromagnetic", "kind_of_order_is_decided_in_this_method": false}, "notes_on_the_results": {"notes": ["The parameters are for atoms at rest. Velocities are for the γ ray of 73 keV. The splitting has the sign of eQVzz, for the ground level's tabulated quadrupole moment Q of +751 mb (Stone, IAEA, INDC(NDS)-0833, 2021).", "At Ir the calculation gives a contact hyperfine field of −24.8 T, counted as positive along the crystal's net spin moment.", "By Löwdin's projections in the DFT code, Ir's d orbitals hold 8.01 electrons, and dxy + dx²−y² − (dxz + dyz)/2 − dz² is −0.05, with z along the axis of Vzz. These counts move charge from anions to cations, so they compare only between sites with like neighbours, and to about 0.03 electron. A positive imbalance makes Vzz more positive, but uneven p orbitals, which aren't counted, often outweigh it.", "The isomer shift is against Ir metal, from the density at the nucleus by a straight line that is fitted to the measured shifts of 7 sites. So few sites make the known error itself unsure, and five of them are complex ions, which we calculated in salts of our own choice.", "The remaining notes are on the crystal's structure and ground state.", "The magnetic order is undecided, since the lowest states are too close to rank with confidence."]}, "run_times": {"this_property": ["r²SCAN+rVV10 single point with electric field gradients (10 atoms, 1,470 k-points, spin-polarised): 5.2 min on 16 vCPUs (Intel Xeon).", "r²SCAN+rVV10 single point with electric field gradients on a coarser k-mesh as a check (10 atoms, 756 k-points, spin-polarised): 1.7 min on 16 vCPUs (Intel Xeon).", "r²SCAN+rVV10 single point (10 atoms, 405 k-points, spin-polarised): 93 s on 16 vCPUs (Intel Xeon).", "Together these used 2.3 vCPU-hours."]}}